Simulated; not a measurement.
{"formula": "Tm2Al3Si2", "space_group": "C2/m", "property": "surface energy and work function", "of": {"face": "(0 0 1)", "termination": "Si, with Tm at 0.24 Å beneath it as cut"}, "method": {"name": "r²SCAN on a slab", "program": "our DFT code", "known_error": "In our r²SCAN tests, work functions were 0.2 eV too low on average and up to 0.7 (37 faces of 16 crystals), and five elements' mean surface energies within 21% of measurement; compounds' are untested."}, "notes": ["The surface stress is rough: in our test on one face of a metal, it went from 0.8 to 1.9 N/m with the mesh and the thickness.", "The cut breaks 20.0 Tm–Si (2.92 Å), 5.0 Si–Si (2.36 Å) and 5.0 Tm–Tm (3.62 Å) bonds per nm², for the two new faces together.", "The slab is bare and stoichiometric. A learned potential (PET-OMat) chose its cut and starting positions, from which r²SCAN relaxed it. A reconstruction may have been missed, and no other thickness was tried.", "The remaining notes are on the crystal's structure and ground state.", "Tm is calculated as trivalent, with its 4f electrons held in the core, so their moment and levels are left out. Its PAW file is pslibrary's, regenerated with an added f projector that was set by agreement with VASP."], "values": {"surface_energy_J_per_m2": 1.31, "work_function_eV": 3.86, "tensile_surface_stress_averaged_over_directions_N_per_m": 2.3, "outer_atoms_move_out_from_slab_middle_A": {"Si": 0.1}}, "structure": {"cell": {"a": 10, "b": 3.994, "c": 6.53, "beta": 100.5}, "sites": [["Tm", "4i", 0.3807, 0, 0.6774], ["Al", "2a", 0, 0, 0], ["Al", "4i", 0.306, 0, 0.1321], ["Si", "4i", 0.0934, 0, 0.6396]], "relaxed_in": "r²SCAN", "starting_structure": "a measured one from the Crystallography Open Database", "slab": {"atoms": 14, "thickness_A": 12.8, "surface_cell": {"a": 3.99, "b": 5.38, "gamma": 111.8}}}, "ground_state": {"method": "r²SCAN", "program": "our DFT code", "energy_above_hull_meV_per_atom": 0, "magnetic_order_without_4f_moments": "none"}, "notes_on_the_results": {"notes": ["Another cut of this face gives 1.22 J/m²."]}, "run_times": {"this_property": ["The learned potential PET-OMat, first guess at the structure, which DFT may not use (7 atoms): 10 s on 4 vCPUs (Intel Xeon).", "The learned potential PET-OMat, screening and relaxations of candidate slabs, 3 runs (at most 112 atoms): from 32 s (1 face) to 1.7 min (15 faces) on 16 vCPUs, summing to 2.8 min.", "Our DFT code, r²SCAN relaxation in a fixed cell, 4 runs (cell with vacuum): from 20 s (14 atoms, 100 k-points, 5 steps) to 52 s (42 atoms, 24 k-points, 6 steps) on 16 vCPUs (AMD EPYC), summing to 2.5 min.", "Our DFT code, r²SCAN single point, 8 runs: from 17 s (7 atoms, 2,156 k-points) to 58 s (35 atoms, 66 k-points, cell with vacuum) on 16 vCPUs (AMD EPYC), summing to 4.4 min.", "Together these used 2.6 vCPU-hours.", "These runs were for 4 cuts of its faces together."]}}